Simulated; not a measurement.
{"material": "amorphous Ca₀.₉Mg₀.₁O₁ on Ga₂AsSb", "family": "amorphous insulators on silicon, germanium and other cubic channels", "design": {"channel": "Ga2AsSb", "host": "Ca", "guest": "Mg", "share": 0.1, "nitrogen": 0}, "what": "one periodic stack of amorphous Ca₀.₉Mg₀.₁O₁ and Ga₂AsSb(001), with two interfaces", "formula": "Ca71Ga48Mg8As20O91Sb20", "method": "A stack is periodic, with two abrupt interfaces on Ga₂AsSb(001), and has no native oxide, interlayer, hydrogen or fixed charge. Both of the channel's faces end in Ga. The insulator has just enough extra anions to take the electrons of the faces' cut bonds. The channel is an unstrained, ordered cell of eight atoms, and not a random alloy. The insulator was melted and quenched between the faces by the learned potential PET-MAD, with every mass set to 25 u, under restraints that keep the channel whole, its back bonds free of anions, the anions apart and the film unpolarised. Then r²SCAN relaxed it for up to about eight steps at one k-point, with the channel's inner planes held, and lined up the two sides by the potentials at their atoms. The insulator's edges are medians over 6 cells of the glass alone, which PET-MAD quenched and r²SCAN relaxed. They are from PBE0 with 1/ε∞ of exact exchange, in one snapshot of PET-MAD's zero-point and 300 K vibrations. The channel's edges are HSE06's at r²SCAN's lattice, with the valence edge raised as spin–orbit coupling raises r²SCAN's. The code is our DFT code, but for the channel's lattice and spin–orbit shift and the glass's ε∞, which are VASP's.", "check_against_measurements": {"summary": "This method failed its check, against internal photoemission from one group on 12 channels and photoemission from seven groups on silicon. Between channels, a change in the insulator's conduction edge over the channel's valence edge was 0.68 eV off (root mean square), where 0.5 was allowed and predicting no change gives 0.70. A change of insulator was 0.69 eV off for electrons, against 0.64, and 0.87 for holes, against 0.92. Without silica, both were about twice as far off as predicting no change. Against internal photoemission, the conduction edges of insulators other than silica lay 0.5 eV too low on silicon, on average, and 0.5 eV too high on germanium. Barriers for holes were 0.7 eV too high on average, and Al₂O₃'s and HfO₂'s on silicon 0.9 to 2.3 eV too high. Nine of the alloy channels weren't compared, SiGe among them. The channel's gap, which the barrier for electrons subtracts, is unchecked, as are the density, the permittivity and the bonds.", "properties": {}}, "caveats": ["The potential feels no long-range field, and it sets where the ions near the interface end up, and so the interface's dipole. Melting eight pairs again in r²SCAN moved their mean barriers by up to 0.7 eV, and the standard errors leave that out.", "A stack has a gap if r²SCAN gives it over 0.3 eV at its one k-point. The others are averaged in, and the mean is unsound if they are the majority.", "By our own rule, a cell is partly crystallised if its cations' strongest Bragg peak is over half a perfect crystal's. Glassy ones have 0.15 to 0.4 of it, and some lie between.", "The hybrid's gaps of these glasses can miss those of real films by about 2 eV either way. Silica's is 9.9 eV against a measured 8.9 (Afanas'ev and Stesmans, 2000)."], "this_stack": {"electron_barrier_ev": 1.583, "hole_barrier_ev": 2.823, "r2scan_gap_at_one_k_point_ev": 1.346}, "mean_of_all_stacks": {"electron_barrier_ev": 1.734, "hole_barrier_ev": 2.673, "percent_with_a_gap": 100.0}, "partly_crystallised": false, "strongest_bragg_peak_of_the_cations": 0.229, "mean_atom_of_the_channel_faces": {"bonds_to_insulator_anions": 2.0, "bonds_to_insulator_cations": 0.062, "bonds_along_the_face": 0.0, "share_with_under_four_bonds": 0.0}, "largest_force_left_ev_angstrom": 0.044, "quench_ps": 13.8, "structure_from_learned_potential": {"lattice_angstrom": [[11.814, 0.0, 0.0], [0.0, 11.814, 0.0], [0.0, 0.0, 39.524]], "sites_fractional": [["Ga", 0.0392, 0.0312, 0.3742], ["Ga", 0.2513, 0.2481, 0.3763], ["Ga", 0.0001, 0.4602, 0.3774], ["Ga", 0.2753, 0.7897, 0.3726], ["Ga", 0.4956, 0.9694, 0.3729], ["Ga", 0.7667, 0.2853, 0.3693], ["Ga", 0.545, 0.5343, 0.3669], ["Ga", 0.7489, 0.7426, 0.3703], ["As", 0.1351, 0.3727, 0.3374], ["Sb", 0.3918, 0.1306, 0.3389], ["As", 0.1361, 0.8896, 0.336], ["Sb", 0.3737, 0.6298, 0.3369], ["As", 0.6407, 0.3905, 0.3314], ["Sb", 0.8753, 0.1233, 0.3376], ["As", 0.6293, 0.8699, 0.3338], ["Sb", 0.8996, 0.6232, 0.339], ["Ga", 0.0124, 0.2498, 0.3], ["Ga", 0.2513, 0.0125, 0.299], ["Ga", 0.0178, 0.7569, 0.2997], ["Ga", 0.2417, 0.5026, 0.2994], ["Ga", 0.518, 0.2569, 0.299], ["Ga", 0.7411, 0.0014, 0.2986], ["Ga", 0.5085, 0.7491, 0.2981], ["Ga", 0.7568, 0.5144, 0.2974], ["As", 0.125, 0.125, 0.2615], ["Sb", 0.375, 0.375, 0.2615], ["As", 0.125, 0.625, 0.2615], ["Sb", 0.375, 0.875, 0.2615], ["As", 0.625, 0.125, 0.2615], ["Sb", 0.875, 0.375, 0.2615], ["As", 0.625, 0.625, 0.2615], ["Sb", 0.875, 0.875, 0.2615], ["Ga", 0.0087, 0.0, 0.2242], ["Ga", 0.2413, 0.25, 0.2242], ["Ga", 0.0087, 0.5, 0.2242], ["Ga", 0.2413, 0.75, 0.2242], ["Ga", 0.5087, 0.0, 0.2242], ["Ga", 0.7413, 0.25, 0.2242], ["Ga", 0.5087, 0.5, 0.2242], ["Ga", 0.7413, 0.75, 0.2242], ["As", 0.125, 0.375, 0.1868], ["Sb", 0.375, 0.125, 0.1868], ["As", 0.125, 0.875, 0.1868], ["Sb", 0.375, 0.625, 0.1868], ["As", 0.625, 0.375, 0.1868], ["Sb", 0.875, 0.125, 0.1868], ["As", 0.625, 0.875, 0.1868], ["Sb", 0.875, 0.625, 0.1868], ["Ga", 0.0087, 0.25, 0.1494], ["Ga", 0.2413, 0.0, 0.1494], ["Ga", 0.0087, 0.75, 0.1494], ["Ga", 0.2413, 0.5, 0.1494], ["Ga", 0.5087, 0.25, 0.1494], ["Ga", 0.7413, 0.0, 0.1494], ["Ga", 0.5087, 0.75, 0.1494], ["Ga", 0.7413, 0.5, 0.1494], ["As", 0.125, 0.125, 0.1121], ["Sb", 0.375, 0.375, 0.1121], ["As", 0.125, 0.625, 0.1121], ["Sb", 0.375, 0.875, 0.1121], ["As", 0.625, 0.125, 0.1121], ["Sb", 0.875, 0.375, 0.1121], ["As", 0.625, 0.625, 0.1121], ["Sb", 0.875, 0.875, 0.1121], ["Ga", 0.0084, 0.0026, 0.0752], ["Ga", 0.2385, 0.2466, 0.0737], ["Ga", 0.0091, 0.5013, 0.0706], ["Ga", 0.2405, 0.751, 0.0731], ["Ga", 0.5102, 0.9988, 0.0724], ["Ga", 0.737, 0.2527, 0.0755], ["Ga", 0.5033, 0.5089, 0.0765], ["Ga", 0.7519, 0.7426, 0.0723], ["As", 0.1288, 0.3679, 0.0331], ["Sb", 0.3637, 0.1179, 0.0345], ["As", 0.1198, 0.8807, 0.0366], ["Sb", 0.3805, 0.63, 0.0347], ["As", 0.6202, 0.3867, 0.0423], ["Sb", 0.8778, 0.1319, 0.0386], ["As", 0.6393, 0.8714, 0.0341], ["Sb", 0.8837, 0.6298, 0.0287], ["Ga", 0.0134, 0.2353, 0.9946], ["Ga", 0.2083, 0.0107, 0.9938], ["Ga", 0.9973, 0.7933, 0.9915], ["Ga", 0.2797, 0.4652, 0.9991], ["Ga", 0.4833, 0.2823, 0.008], ["Ga", 0.7881, 0.9804, 0.9986], ["Ga", 0.5403, 0.7314, 0.9947], ["Ga", 0.7212, 0.5079, 0.9996], ["Ca", 0.9457, 0.5404, 0.4632], ["Ca", 0.1497, 0.6705, 0.5078], ["O", 0.529, 0.4392, 0.4741], ["Ca", 0.3988, 0.3275, 0.7209], ["O", 0.672, 0.8167, 0.7589], ["Ca", 0.4383, 0.3507, 0.8516], ["O", 0.0625, 0.7806, 0.6551], ["Ca", 0.3363, 0.626, 0.8647], ["O", 0.1126, 0.1244, 0.9745], ["Ca", 0.9997, 0.9544, 0.6619], ["Ca", 0.4657, 0.1311, 0.7783], ["O", 0.3945, 0.3701, 0.979], ["Ca", 0.1653, 0.1928, 0.7123], ["Ca", 0.2209, 0.8721, 0.5587], ["Ca", 0.7148, 0.6757, 0.7219], ["O", 0.6823, 0.1019, 0.5996], ["Ca", 0.5246, 0.8213, 0.7915], ["O", 0.6852, 0.8211, 0.6786], ["Ca", 0.0075, 0.0944, 0.8575], ["Ca", 0.7845, 0.2501, 0.5823], ["O", 0.6905, 0.3247, 0.5365], ["Ca", 0.6593, 0.41, 0.4309], ["O", 0.3354, 0.143, 0.7343], ["O", 0.1288, 0.0235, 0.5259], ["Mg", 0.7334, 0.7537, 0.6352], ["Ca", 0.2967, 0.0974, 0.5141], ["O", 0.7724, 0.6057, 0.6523], ["Mg", 0.1457, 0.8648, 0.9184], ["O", 0.0935, 0.962, 0.6021], ["Ca", 0.1606, 0.1233, 0.4392], ["Ca", 0.9734, 0.0614, 0.4941], ["O", 0.5006, 0.1434, 0.4982], ["Mg", 0.6347, 0.3885, 0.7698], ["O", 0.8754, 0.3772, 0.3908], ["Ca", 0.7795, 0.9731, 0.5692], ["Ca", 0.5097, 0.7526, 0.6669], ["Ca", 0.8675, 0.4596, 0.6269], ["O", 0.1931, 0.7577, 0.4107], ["Ca", 0.5581, 0.222, 0.6318], ["O", 0.9118, 0.2469, 0.9594], ["O", 0.878, 0.1262, 0.5414], ["O", 0.5548, 0.2639, 0.751], ["Ca", 0.357, 0.6606, 0.7217], ["Ca", 0.2856, 0.9446, 0.7397], ["O", 0.1823, 0.0234, 0.6805], ["O", 0.8304, 0.8735, 0.6158], ["Ca", 0.5302, 0.102, 0.5644], ["O", 0.2923, 0.4527, 0.8308], ["O", 0.2908, 0.2946, 0.5181], ["O", 0.9204, 0.6313, 0.726], ["Mg", 0.7296, 0.2406, 0.9668], ["O", 0.9016, 0.9058, 0.9767], ["O", 0.9203, 0.9376, 0.7124], ["O", 0.4004, 0.8602, 0.3927], ["O", 0.5783, 0.8188, 0.6128], ["Ca", 0.1147, 0.3532, 0.637], ["Ca", 0.3166, 0.8419, 0.4525], ["Ca", 0.6245, 0.4942, 0.6675], ["Ca", 0.2783, 0.0421, 0.8262], ["Ca", 0.166, 0.4768, 0.7118], ["O", 0.5665, 0.1964, 0.9784], ["Ca", 0.5852, 0.7992, 0.4219], ["Ca", 0.4897, 0.9012, 0.5119], ["O", 0.4664, 0.6782, 0.8252], ["O", 0.5383, 0.6163, 0.705], ["O", 0.4284, 0.1698, 0.8322], ["Ca", 0.9421, 0.0644, 0.9403], ["Ca", 0.406, 0.5278, 0.793], ["O", 0.3241, 0.4875, 0.7443], ["Ca", 0.6996, 0.1359, 0.5054], ["O", 0.7411, 0.4094, 0.965], ["O", 0.2647, 0.5511, 0.4666], ["Ca", 0.6733, 0.4852, 0.5086], ["Ca", 0.2314, 0.8201, 0.675], ["O", 0.8068, 0.4163, 0.4714], ["O", 0.4751, 0.2843, 0.5795], ["O", 0.1955, 0.7823, 0.7323], ["Ca", 0.0081, 0.7933, 0.7364], ["O", 0.0896, 0.7721, 0.956], ["O", 0.4032, 0.869, 0.6994], ["O", 0.5713, 0.9989, 0.4132], ["O", 0.5366, 0.5671, 0.5423], ["O", 0.7346, 0.4176, 0.7321], ["O", 0.0607, 0.4995, 0.4183], ["O", 0.9447, 0.3588, 0.5786], ["O", 0.1341, 0.1486, 0.384], ["Ca", 0.267, 0.7134, 0.9603], ["Ca", 0.1924, 0.6515, 0.6204], ["O", 0.4621, 0.507, 0.8906], ["Ca", 0.0538, 0.1119, 0.5708], ["Ca", 0.3797, 0.4294, 0.4374], ["Ca", 0.335, 0.4225, 0.9259], ["O", 0.7881, 0.8279, 0.408], ["Ca", 0.4559, 0.1257, 0.4423], ["O", 0.6393, 0.6416, 0.3881], ["Ca", 0.9159, 0.3298, 0.521], ["Ca", 0.5841, 0.4392, 0.5851], ["O", 0.4466, 0.0515, 0.6314], ["O", 0.3073, 0.0088, 0.8795], ["O", 0.5119, 0.334, 0.6755], ["Ca", 0.428, 0.6257, 0.4959], ["Ca", 0.2417, 0.0579, 0.6274], ["O", 0.3737, 0.2489, 0.9053], ["Ca", 0.7615, 0.0322, 0.4153], ["O", 0.3928, 0.9545, 0.7863], ["O", 0.3103, 0.7777, 0.5101], ["Ca", 0.4722, 0.6809, 0.5866], ["O", 0.2368, 0.5302, 0.9594], ["O", 0.39, 0.9774, 0.5584], ["O", 0.8714, 0.1611, 0.8881], ["O", 0.7108, 0.2336, 0.41], ["O", 0.4986, 0.7754, 0.4679], ["Ca", 0.2901, 0.3199, 0.5751], ["O", 0.6437, 0.9788, 0.5327], ["O", 0.2694, 0.7543, 0.9036], ["O", 0.5064, 0.4411, 0.4007], ["O", 0.5072, 0.5548, 0.6248], ["Mg", 0.1589, 0.6195, 0.4342], ["Ca", 0.5474, 0.003, 0.9712], ["O", 0.2698, 0.6137, 0.6736], ["Mg", 0.5101, 0.2202, 0.9328], ["O", 0.3268, 0.7954, 0.6116], ["O", 0.2973, 0.2633, 0.4217], ["O", 0.0385, 0.4832, 0.5104], ["Mg", 0.4258, 0.1169, 0.8783], ["O", 0.4792, 0.8175, 0.9609], ["Ca", 0.6133, 0.5621, 0.8501], ["Ca", 0.2212, 0.1083, 0.9209], ["Ca", 0.8852, 0.2638, 0.4404], ["O", 0.9945, 0.5945, 0.6136], ["O", 0.9898, 0.4359, 0.6744], ["O", 0.62, 0.6094, 0.9784], ["O", 0.228, 0.4688, 0.6046], ["Ca", 0.9897, 0.8099, 0.4185], ["Ca", 0.9195, 0.4403, 0.7284], ["Ca", 0.1679, 0.3767, 0.484], ["Ca", 0.7036, 0.0966, 0.9021], ["O", 0.6568, 0.268, 0.9169], ["O", 0.2411, 0.3351, 0.6807], ["Ca", 0.4811, 0.3189, 0.5175], ["Ca", 0.669, 0.9745, 0.6418], ["O", 0.0088, 0.9961, 0.4193], ["O", 0.1201, 0.7051, 0.5621], ["O", 0.0873, 0.3434, 0.7472], ["Ca", 0.8285, 0.3503, 0.9088], ["Ca", 0.9953, 0.7877, 0.6007], ["Ca", 0.0622, 0.5138, 0.5689], ["Mg", 0.4397, 0.913, 0.6043], ["O", 0.5187, 0.0547, 0.9155], ["Ca", 0.6191, 0.4951, 0.9284], ["O", 0.7366, 0.5007, 0.8866], ["Ca", 0.4452, 0.0505, 0.6888], ["Ca", 0.1729, 0.3293, 0.7981], ["O", 0.2628, 0.9536, 0.9529], ["O", 0.0396, 0.2339, 0.4744], ["O", 0.0704, 0.0026, 0.9024], ["O", 0.0393, 0.7027, 0.4616], ["Ca", 0.9562, 0.6332, 0.6697], ["Ca", 0.4004, 0.8879, 0.9128], ["Ca", 0.734, 0.9408, 0.7199], ["O", 0.5637, 0.4379, 0.8106], ["O", 0.8161, 0.102, 0.4638], ["Ca", 0.6626, 0.2594, 0.7062], ["O", 0.3098, 0.0274, 0.4602], ["O", 0.6354, 0.0833, 0.6879], ["O", 0.1341, 0.1625, 0.8217], ["Ca", 0.3632, 0.4635, 0.6509], ["O", 0.7019, 0.3589, 0.6236], ["O", 0.7377, 0.0554, 0.9588], ["O", 0.175, 0.21, 0.6031]]}, "structure_after_r2scan": {"lattice_angstrom": [[11.814, 0.0, 0.0], [0.0, 11.814, 0.0], [0.0, 0.0, 39.524]], "sites_fractional": [["Ga", 0.0225, 0.0232, 0.3741], ["Ga", 0.2361, 0.2363, 0.3778], ["Ga", 0.9858, 0.4487, 0.3791], ["Ga", 0.2584, 0.7805, 0.3732], ["Ga", 0.4782, 0.9608, 0.3747], ["Ga", 0.7547, 0.279, 0.3692], ["Ga", 0.5323, 0.5283, 0.3679], ["Ga", 0.7331, 0.7377, 0.3718], ["As", 0.1268, 0.368, 0.3387], ["Sb", 0.3838, 0.127, 0.3401], ["As", 0.1274, 0.8868, 0.3362], ["Sb", 0.365, 0.6269, 0.3371], ["As", 0.6321, 0.3891, 0.3318], ["Sb", 0.8671, 0.1218, 0.3366], ["As", 0.6186, 0.867, 0.3349], ["Sb", 0.8917, 0.6206, 0.3413], ["Ga", 0.0091, 0.2465, 0.2998], ["Ga", 0.2468, 0.0087, 0.2994], ["Ga", 0.0125, 0.7517, 0.3002], ["Ga", 0.2365, 0.4977, 0.2997], ["Ga", 0.5133, 0.2525, 0.2993], ["Ga", 0.7349, 0.9961, 0.2987], ["Ga", 0.5028, 0.7443, 0.2982], ["Ga", 0.7529, 0.5109, 0.2981], ["As", 0.125, 0.125, 0.2615], ["Sb", 0.375, 0.375, 0.2615], ["As", 0.125, 0.625, 0.2615], ["Sb", 0.375, 0.875, 0.2615], ["As", 0.625, 0.125, 0.2615], ["Sb", 0.875, 0.375, 0.2615], ["As", 0.625, 0.625, 0.2615], ["Sb", 0.875, 0.875, 0.2615], ["Ga", 0.0087, 0.0, 0.2242], ["Ga", 0.2413, 0.25, 0.2242], ["Ga", 0.0087, 0.5, 0.2242], ["Ga", 0.2413, 0.75, 0.2242], ["Ga", 0.5087, 0.0, 0.2242], ["Ga", 0.7413, 0.25, 0.2242], ["Ga", 0.5087, 0.5, 0.2242], ["Ga", 0.7413, 0.75, 0.2242], ["As", 0.125, 0.375, 0.1868], ["Sb", 0.375, 0.125, 0.1868], ["As", 0.125, 0.875, 0.1868], ["Sb", 0.375, 0.625, 0.1868], ["As", 0.625, 0.375, 0.1868], ["Sb", 0.875, 0.125, 0.1868], ["As", 0.625, 0.875, 0.1868], ["Sb", 0.875, 0.625, 0.1868], ["Ga", 0.0087, 0.25, 0.1494], ["Ga", 0.2413, 0.0, 0.1494], ["Ga", 0.0087, 0.75, 0.1494], ["Ga", 0.2413, 0.5, 0.1494], ["Ga", 0.5087, 0.25, 0.1494], ["Ga", 0.7413, 0.0, 0.1494], ["Ga", 0.5087, 0.75, 0.1494], ["Ga", 0.7413, 0.5, 0.1494], ["As", 0.125, 0.125, 0.1121], ["Sb", 0.375, 0.375, 0.1121], ["As", 0.125, 0.625, 0.1121], ["Sb", 0.375, 0.875, 0.1121], ["As", 0.625, 0.125, 0.1121], ["Sb", 0.875, 0.375, 0.1121], ["As", 0.625, 0.625, 0.1121], ["Sb", 0.875, 0.875, 0.1121], ["Ga", 0.0087, 0.0022, 0.0757], ["Ga", 0.2372, 0.2462, 0.0742], ["Ga", 0.0092, 0.5008, 0.0712], ["Ga", 0.2402, 0.7509, 0.0735], ["Ga", 0.5104, 0.9972, 0.0728], ["Ga", 0.7364, 0.2528, 0.0761], ["Ga", 0.504, 0.5077, 0.0769], ["Ga", 0.7522, 0.7407, 0.0728], ["As", 0.1257, 0.3652, 0.0341], ["Sb", 0.3603, 0.1137, 0.0356], ["As", 0.1178, 0.8779, 0.0375], ["Sb", 0.3778, 0.6267, 0.0356], ["As", 0.6189, 0.3832, 0.0426], ["Sb", 0.8751, 0.1303, 0.0396], ["As", 0.6361, 0.8682, 0.0354], ["Sb", 0.8809, 0.6249, 0.0294], ["Ga", 0.009, 0.2326, 0.9957], ["Ga", 0.2047, 0.0079, 0.995], ["Ga", 0.9916, 0.7887, 0.9936], ["Ga", 0.2772, 0.4605, 0.0008], ["Ga", 0.4805, 0.2768, 0.0093], ["Ga", 0.7838, 0.9768, 0.0008], ["Ga", 0.5357, 0.7268, 0.9962], ["Ga", 0.7178, 0.5041, 0.9997], ["Ca", 0.9167, 0.5241, 0.4627], ["Ca", 0.1177, 0.6507, 0.5087], ["O", 0.5005, 0.4166, 0.4748], ["Ca", 0.3539, 0.309, 0.7219], ["O", 0.6384, 0.7958, 0.7604], ["Ca", 0.4116, 0.3357, 0.852], ["O", 0.0213, 0.7611, 0.6559], ["Ca", 0.3161, 0.6132, 0.8679], ["O", 0.1084, 0.1213, 0.9761], ["Ca", 0.9534, 0.9336, 0.6623], ["Ca", 0.4325, 0.1135, 0.7785], ["O", 0.3929, 0.3678, 0.981], ["Ca", 0.1231, 0.1723, 0.714], ["Ca", 0.1828, 0.8538, 0.559], ["Ca", 0.6716, 0.6559, 0.7217], ["O", 0.6402, 0.085, 0.6009], ["Ca", 0.4925, 0.8039, 0.7932], ["O", 0.6362, 0.8023, 0.6799], ["Ca", 0.9931, 0.0863, 0.8592], ["Ca", 0.744, 0.2336, 0.583], ["O", 0.6445, 0.3035, 0.5383], ["Ca", 0.634, 0.3879, 0.4319], ["O", 0.2942, 0.1229, 0.736], ["O", 0.0923, 0.0055, 0.5283], ["Mg", 0.688, 0.7366, 0.6366], ["Ca", 0.2589, 0.0817, 0.5158], ["O", 0.7265, 0.5881, 0.6541], ["Mg", 0.1382, 0.8589, 0.9204], ["O", 0.0469, 0.9454, 0.604], ["Ca", 0.1339, 0.109, 0.44], ["Ca", 0.9411, 0.0449, 0.4952], ["O", 0.4648, 0.1241, 0.501], ["Mg", 0.5927, 0.3755, 0.7687], ["O", 0.8592, 0.3696, 0.3927], ["Ca", 0.7412, 0.9579, 0.5714], ["Ca", 0.4614, 0.7314, 0.6677], ["Ca", 0.8228, 0.4432, 0.6277], ["O", 0.1729, 0.7412, 0.4104], ["Ca", 0.511, 0.2029, 0.6321], ["O", 0.9071, 0.2435, 0.9607], ["O", 0.8403, 0.11, 0.5425], ["O", 0.5123, 0.2498, 0.7511], ["Ca", 0.311, 0.6403, 0.7237], ["Ca", 0.2465, 0.9233, 0.7439], ["O", 0.1358, 0.0049, 0.6818], ["O", 0.7882, 0.8559, 0.6182], ["Ca", 0.4931, 0.0874, 0.5634], ["O", 0.2641, 0.4394, 0.8335], ["O", 0.253, 0.2779, 0.5195], ["O", 0.8782, 0.6109, 0.7267], ["Mg", 0.7238, 0.2358, 0.9675], ["O", 0.8978, 0.9023, 0.9794], ["O", 0.8763, 0.9142, 0.713], ["O", 0.3806, 0.8526, 0.3943], ["O", 0.5349, 0.7992, 0.6138], ["Ca", 0.0713, 0.3335, 0.6379], ["Ca", 0.2878, 0.8242, 0.4532], ["Ca", 0.5797, 0.4751, 0.669], ["Ca", 0.259, 0.0308, 0.8294], ["Ca", 0.1205, 0.4576, 0.7129], ["O", 0.561, 0.1891, 0.9796], ["Ca", 0.5614, 0.7883, 0.4233], ["Ca", 0.4542, 0.8901, 0.5121], ["O", 0.441, 0.6621, 0.8273], ["O", 0.4916, 0.5965, 0.7068], ["O", 0.4135, 0.1532, 0.8334], ["Ca", 0.9364, 0.0598, 0.9428], ["Ca", 0.3718, 0.5156, 0.7947], ["O", 0.2775, 0.4662, 0.7481], ["Ca", 0.6671, 0.1187, 0.5062], ["O", 0.7337, 0.4052, 0.9651], ["O", 0.2405, 0.5375, 0.4677], ["Ca", 0.6401, 0.4632, 0.5101], ["Ca", 0.185, 0.8044, 0.6785], ["O", 0.7796, 0.3972, 0.4738], ["O", 0.4308, 0.2663, 0.5812], ["O", 0.1508, 0.7649, 0.7357], ["Ca", 0.9628, 0.7725, 0.7379], ["O", 0.0812, 0.7651, 0.9577], ["O", 0.3574, 0.8469, 0.7022], ["O", 0.5484, 0.9889, 0.416], ["O", 0.5003, 0.5461, 0.5435], ["O", 0.6897, 0.4033, 0.7303], ["O", 0.0452, 0.4746, 0.4215], ["O", 0.9044, 0.3432, 0.5796], ["O", 0.1172, 0.1398, 0.3849], ["Ca", 0.2563, 0.7027, 0.962], ["Ca", 0.1494, 0.6367, 0.6221], ["O", 0.4461, 0.4924, 0.8918], ["Ca", 0.0135, 0.0943, 0.5723], ["Ca", 0.3561, 0.4192, 0.4366], ["Ca", 0.3246, 0.4081, 0.9281], ["O", 0.7684, 0.8206, 0.4103], ["Ca", 0.4232, 0.108, 0.4444], ["O", 0.6241, 0.6369, 0.3892], ["Ca", 0.8883, 0.3124, 0.521], ["Ca", 0.5412, 0.4201, 0.5866], ["O", 0.4052, 0.0292, 0.6341], ["O", 0.2972, 0.9971, 0.8821], ["O", 0.4658, 0.3151, 0.6761], ["Ca", 0.3978, 0.6116, 0.4968], ["Ca", 0.1977, 0.037, 0.6288], ["O", 0.3654, 0.2355, 0.9071], ["Ca", 0.7377, 0.0219, 0.4156], ["O", 0.3607, 0.937, 0.7885], ["O", 0.278, 0.7591, 0.5121], ["Ca", 0.4296, 0.6622, 0.5871], ["O", 0.2281, 0.5199, 0.9609], ["O", 0.3522, 0.9617, 0.5595], ["O", 0.8633, 0.1553, 0.8906], ["O", 0.6951, 0.2207, 0.4086], ["O", 0.4681, 0.7613, 0.4689], ["Ca", 0.2471, 0.3032, 0.576], ["O", 0.6101, 0.9612, 0.5337], ["O", 0.2598, 0.7456, 0.9061], ["O", 0.4884, 0.4377, 0.4017], ["O", 0.4614, 0.5371, 0.6261], ["Mg", 0.1351, 0.6044, 0.4346], ["Ca", 0.5447, 0.9947, 0.9724], ["O", 0.2249, 0.5953, 0.6756], ["Mg", 0.5048, 0.2093, 0.9337], ["O", 0.2844, 0.7784, 0.6128], ["O", 0.2781, 0.2481, 0.424], ["O", 0.0087, 0.4676, 0.5108], ["Mg", 0.4178, 0.1028, 0.8797], ["O", 0.4751, 0.8122, 0.9625], ["Ca", 0.5899, 0.5445, 0.8503], ["Ca", 0.2114, 0.1011, 0.9221], ["Ca", 0.8626, 0.2488, 0.4408], ["O", 0.9459, 0.5806, 0.6136], ["O", 0.9462, 0.4184, 0.6747], ["O", 0.6173, 0.607, 0.9794], ["O", 0.1832, 0.4519, 0.6062], ["Ca", 0.967, 0.7998, 0.4185], ["Ca", 0.875, 0.4205, 0.7286], ["Ca", 0.1391, 0.3629, 0.4831], ["Ca", 0.6987, 0.0868, 0.9039], ["O", 0.6517, 0.2577, 0.9186], ["O", 0.1972, 0.3168, 0.6824], ["Ca", 0.4429, 0.3032, 0.5185], ["Ca", 0.6196, 0.9572, 0.6432], ["O", 0.9878, 0.9865, 0.419], ["O", 0.0796, 0.6891, 0.5628], ["O", 0.0431, 0.3252, 0.7483], ["Ca", 0.8176, 0.3459, 0.9093], ["Ca", 0.9525, 0.7711, 0.6013], ["Ca", 0.0208, 0.4992, 0.5699], ["Mg", 0.3978, 0.8957, 0.605], ["O", 0.5151, 0.0435, 0.9162], ["Ca", 0.6068, 0.4884, 0.9299], ["O", 0.7182, 0.4908, 0.8867], ["Ca", 0.4004, 0.0289, 0.691], ["Ca", 0.1423, 0.3222, 0.7977], ["O", 0.255, 0.9476, 0.9544], ["O", 0.0122, 0.2162, 0.4762], ["O", 0.0602, 0.9951, 0.9037], ["O", 0.0132, 0.6856, 0.4613], ["Ca", 0.9113, 0.6156, 0.6702], ["Ca", 0.3916, 0.8781, 0.9154], ["Ca", 0.6914, 0.9203, 0.7207], ["O", 0.5302, 0.4238, 0.8108], ["O", 0.7873, 0.0912, 0.4649], ["Ca", 0.617, 0.2413, 0.7057], ["O", 0.2775, 0.0087, 0.4626], ["O", 0.5905, 0.0629, 0.6906], ["O", 0.1181, 0.1551, 0.8236], ["Ca", 0.3179, 0.4454, 0.6519], ["O", 0.659, 0.3398, 0.625], ["O", 0.7332, 0.0488, 0.9605], ["O", 0.1345, 0.1912, 0.6047]]}, "definitions": "The barrier for holes is the channel's valence edge less the insulator's, and that for electrons is the insulator's conduction edge less the channel's. By our own rule, the glass's valence edge passes over one filled level for every 20 anions, which in oxides usually puts it 0.2 to 0.7 eV under the highest, and with nitrogen can put it further. Its conduction edge passes over up to as many empty levels that are spread over fewer than ten atoms.", "run_times": ["r²SCAN and HSE06 on the channel's crystal in our DFT code (8 atoms): 91 s on 16 vCPUs (AMD EPYC).", "melt, quench and vibrations of the glass with PET-MAD, 6 runs (114 atoms): 2,491 to 3,576 s each on 4 vCPUs (AMD EPYC).", "r²SCAN relaxation of the glass in our DFT code, 6 runs (114 atoms): 143 to 1,750 s each on 16 vCPUs (AMD EPYC, Intel Xeon).", "levels of the glass in our DFT code, once with HSE06 and twice with dielectric-dependent PBE0, 6 runs (114 atoms): 460 to 734 s each on 16 vCPUs (AMD EPYC, Intel Xeon).", "melt and quench of the insulator on the channel with PET-MAD, 10 runs (258 atoms): 601 to 1,507 s each on 16 vCPUs (AMD EPYC, Intel Xeon).", "r²SCAN relaxation of the stack in our DFT code, 10 runs (258 atoms): 373 to 767 s each on 16 vCPUs (AMD EPYC, Intel Xeon)."]}